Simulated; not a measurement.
{"formula": "TaW", "space_group": "Fd-3m", "property": "vacancy", "of": {"defect": "W vacancy", "charge": 0}, "method": {"name": "r²SCAN supercell, relaxed in a fixed cell", "program": "dft", "known_error": "In 25 pure metals the vacancy's energy was 0.3 eV from the measured one on average and up to 1.1 eV off; no alloy or metallic compound was checked, and of magnetic compounds only two oxides, whose O vacancies were 0.3 and 0.9 eV too high."}, "notes": ["It is in a supercell of 64 atoms that repeats every 11.2 Å.", "In the compound the chemical potential of W is at most its element's, and wherever it is lower, the vacancy costs less by as much.", "The values leave out spin–orbit coupling."], "structure": {"origin_choice": 2, "cell": {"a": 6.449}, "sites": [["Ta", "8a", 0.125, 0.125, 0.125], ["W", "8b", 0.375, 0.375, 0.375]], "relaxed_in": "r²SCAN", "starting_structure": "an ordered model of a disordered alloy, made by putting other elements into a structure from the Materials Project or the Crystallography Open Database and relaxing it with the learned potential PET-OMat"}, "values": {"formation_energy_with_its_atom_put_in_its_element_eV": 4.6, "the_same_with_no_atom_moved_eV": 4.84, "element_as": "bcc W (space group Im-3m)", "change_of_net_moment_muB": 0.0}, "ground_state": {"method": "r²SCAN", "program": "dft", "energy_above_hull_meV_per_atom": 39, "magnetic_order": "none"}, "notes_on_the_results": {"notes": ["Relaxing moves the nearest atoms: 10 Ta by between 0.14 Å inwards and 0.02 Å outwards; 4 W by 0.02 Å outwards on average.", "A learned potential (PET-OMat) gave DFT its first guess, and found no other low minimum by pushing the atoms around this vacancy.", "The remaining notes are on the crystal's structure and ground state.", "The crystal lies 39 meV per atom above another structure of this formula, one from OQMD in space group Imma."]}, "run_times": {"this_property": ["The learned potential PET-OMat, relaxations of a supercell with a vacancy (63 atoms, 1 defect position): 30 s on 16 vCPUs (AMD EPYC).", "r²SCAN relaxation in a fixed cell, 2 runs (3×3×3 k-mesh): 35 s (63 atoms, 5 steps) and 37 s (64 atoms, 4 steps) on 16 vCPUs (AMD EPYC).", "r²SCAN single point, 4 runs (63 atoms): from 27 s (3×3×3 k-mesh) to 84 s (6×6×6 k-mesh) on 16 vCPUs (AMD EPYC), summing to 3.6 min.", "r²SCAN single point, 2 runs (4 atoms): 4 s (432 k-points) and 7 s (3,456 k-points) on 4 vCPUs (AMD EPYC).", "Together these used 86 vCPU-minutes.", "Its runs, timed or not, include those on the perfect crystal, but not any shared ones behind its element's energy."]}}